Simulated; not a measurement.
{"formula": "Ce(AsO4)Br", "space_group": "C2/m", "property": "relaxed structure and formation energy", "method": {"name": "r²SCAN", "program": "dft", "known_error": "On oxides and halides in our tests, it missed measured formation enthalpies by 0.07 eV per atom and volumes by 1% on average. Its competing phases and elements may have used any of our builds. Put on one zero, their energies agreed within 0.13 meV per atom in nine of ten, but about one magnetic run in fifty ended in another state."}, "notes": ["A learned potential took the relaxation's first steps, and DFT finished it. No distortion of lower symmetry was looked for, except any that an order of spins or orbitals brings, so the crystal may be unstable against one.", "The hull is built from a list of measured and predicted phases of these elements, in the same method. Most of those were relaxed by a learned potential and then loosely by DFT, which in a few left the potential's cell as it was.", "A label such as O1 counts that element's sites, in the structure's order.", "Our list of phases has no other structure of this formula, so none was compared."], "caution": "Some of these results are doubtful; see the notes after them.", "values": {"formation_energy_eV_per_atom": -2.194, "energy_above_hull_meV_per_atom": 0, "cohesive_energy_eV_per_atom": 4.98, "band_gap_eV": 0.63, "gap_is_direct": true, "least_direct_gap_eV": 0.63, "density_g_per_cm3": 5.03, "volume_Å3_per_atom": 16.92, "magnetic_order": "none", "dimensions_of_bonding": 3, "is_polar": false, "nearest_neighbours_Å": {"As–O": 1.67, "Ce–O": 2.2, "Ce–Br": 2.95}, "neighbours": {"Ce": "6 O (4 at 2.20 to 2.30 and 2 at 2.58 Å) and 2 Br at 2.95 and 3.02 Å", "As": "4 O (2 at 1.67 and 2 at 1.71 Å) [AsO₄ tetrahedron, angles 98 to 112°]", "O1": "1 As at 1.67 Å and 1 Ce at 2.20 Å", "O2": "1 As at 1.67 Å and 1 Ce at 2.23 Å", "O3": "1 As at 1.71 Å and 2 Ce at 2.30 and 2.58 Å", "Br": "2 Ce at 2.95 and 3.02 Å (111° apart)"}, "shortest_distances_of_other_pairs_Å": {"Ce–As": 3.34}, "lowest_mixture_of_other_formulas": [{"formula": "CeAsO4", "space_group": "P2_1/c", "share_of_atoms": 0.857, "formation_energy_eV_per_atom": -2.556, "structure_is_from": "the Materials Project"}, {"formula": "Br2", "share_of_atoms": 0.143}], "energy_above_that_mixture_meV_per_atom": -3}, "structure": {"cell": {"a": 10.323, "b": 7.041, "c": 6.756, "beta": 105.21}, "sites": [["Ce", "4i", 0.2443, 0, 0.1459], ["As", "4i", 0.3654, 0, 0.7342], ["O", "4i", 0.2901, 0, 0.4833], ["O", "4i", 0.4681, 0, 0.2217], ["O", "8j", 0.1908, 0.3169, 0.1447], ["Br", "4i", 0.0183, 0, 0.7585]], "relaxed_in": "r²SCAN", "before_relaxation": {"source": "a calculated one from the Alexandria database", "space_group": "C2/m", "cell": {"a": 10.414, "b": 7.126, "c": 6.847, "beta": 105.4}, "sites": [["Ce", "4i", 0.2442, 0, 0.1464], ["As", "4i", 0.3645, 0, 0.7336], ["O", "4i", 0.2901, 0, 0.4801], ["O", "4i", 0.4668, 0, 0.2199], ["O", "8j", 0.1932, 0.3159, 0.146], ["Br", "4i", 0.0167, 0, 0.7609]]}}, "notes_on_the_results": {"notes": ["With a gap as narrow as this crystal's, r²SCAN can put the wrong valley lowest, as it does in Ge.", "Through its 6 O and 2 Br, Ce shares edges with 3 Ce and 1 As, and corners with 4 As. Through its 4 O, As shares an edge with 1 Ce, and corners with 4 Ce.", "The formation energy is relative to fcc Ce, black As (not its usual form), O₂ molecules and solid Br₂.", "No moments survive from a start with parallel spins.", "The band gap is direct, at Γ. The valence bands are as high at the zone-boundary point k = (1, 0, 0), to within 0.01 eV. Here k is in the reciprocal axes of the conventional cell.", "At its size, the gap in r²SCAN is typically 20 to 40% too narrow, by our tests, and can be under half the real one."]}, "run_times": {"relaxation_and_ground_state": ["The learned potential PET-MAD, first guess at the structure, which DFT may not use (14 atoms): 10 s on 4 vCPUs (Intel Xeon).", "r²SCAN single point (14 atoms, 48 k-points, spin-polarised): 18 s on 4 vCPUs (Intel Xeon).", "r²SCAN single point, 2 runs (14 atoms): 12 s (180 k-points) and 14 s (192 k-points) on 16 vCPUs (Intel Xeon).", "r²SCAN relaxation (14 atoms, 84 k-points, 7 steps): 18 s on 16 vCPUs (Intel Xeon).", "r²SCAN single point with band energies (14 atoms, 100 k-points, bands at 167 k-points): 17 s on 16 vCPUs (Intel Xeon).", "r²SCAN single point with band energies (14 atoms, 100 k-points, bands at 30 k-points): 44 s on 4 vCPUs (Intel Xeon).", "Together these used 21 vCPU-minutes."]}}